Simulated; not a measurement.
{"formula": "Ca2Co2Ge2N", "space_group": "C2/m", "property": "orbital make-up of the electronic states", "method": {"name": "r²SCAN, with Löwdin's projections of the states", "program": "our DFT code", "known_error": "In our tests on 61 crystals, our DFT code and VASP agreed within 0.05 eV on a centre and 1 point on a share nine times in ten, but another choice of orbitals often changes a share by 10 to 60% of itself, and typically moves a centre by 0.1 eV, or by 0.3 for an early metal's d and 0.7 for a metal's p."}, "notes": ["Our DFT code projects the states on free atoms' orbitals, made orthogonal by Löwdin's method, and our own script averages over energy, so counts and shares are approximate.", "A shell's centre is the mean energy of the middle 80% of its filled states, over all its element's atoms, and its marks are the means around their 10% and 90% points. Its count includes its share of the bonds, so a formally empty shell has one too.", "What a shell has below the lowest energy that is counted, as in the 2s bands of N, O and F, is left out, so its count can be short.", "Energies are from the Fermi level, and states are counted down to −12 eV, or −17 for Ge 4s. A shell may have gaps between its marks, so its centre is a mean and needn't be a level. Weight in a distant band can pull a mark far out, and the centre too.", "Densities of states are of both spins, and are converged to about 5%, except beside narrow peaks and in dips. Those at the Fermi level are averaged over about 0.1 eV, so beside a steep edge they take in its tail.", "The rest of the states lies in shells that aren't named, such as most elements' outer s, or in no orbital, as between the atoms. Most metals' empty p shells aren't projected on, so their neighbours' counts and shares take in part of that weight.", "The empty d shell of Ca is projected on for the shares, and not for the counts.", "The d shell of Ca is wide enough to take in part of the neighbours' states, so its weight at the Fermi level can be too high.", "The remaining notes are on the crystal's structure and ground state.", "r²SCAN can give a metal moments that are too large, or that the real one lacks, and can choose the wrong order.", "r²SCAN puts the magnetic metals Cr, Fe and Co too low in energy beside many of their compounds, so this crystal's energy above the hull may be too high."], "caution": "The crystal's structure or ground state is in some doubt; see the notes after the results.", "values": {"filled_shells": {"Co 3d": {"electrons_per_atom": 7.8, "centre_eV": -2.49, "lower_mark_eV": -4.9, "upper_mark_eV": -0.8}, "Ge 4s": {"electrons_per_atom": 1.6, "centre_eV": -8.98, "lower_mark_eV": -10.3, "upper_mark_eV": -4.8}, "Ge 4p": {"electrons_per_atom": 3.4, "centre_eV": -2.96, "lower_mark_eV": -5.3, "upper_mark_eV": -0.9}, "N 2p": {"electrons_per_atom": 4.4, "centre_eV": -4.76, "lower_mark_eV": -6.1, "upper_mark_eV": -1.8}}, "states_at_the_fermi_level_per_eV_per_atom": 0.45, "mean_states_per_eV_per_atom_in_ranges_from_the_fermi_level": {"−1.5 to 0 eV": 0.57, "−0.3 to 0 eV": 0.46, "0 to 0.3 eV": 0.41, "0 to 1.5 eV": 0.56}, "shares_at_the_fermi_level_percent": {"Co 3d": 53, "Ge 4p": 19, "Ca 3d": 13, "N 2p": 9, "Ge 4s": 1, "the rest": 5}, "states_at_the_fermi_level_per_eV_per_atom_of_its_element": {"Ca 3d": 0.21, "Co 3d": 0.83, "Ge 4s": 0.022, "Ge 4p": 0.3, "N 2p": 0.27}}, "structure": {"cell": {"a": 10.87, "b": 3.901, "c": 6.962, "beta": 129.24}, "sites": [["Ca", "4i", 0.4404, 0, 0.7139], ["Co", "4i", 0.19, 0, 0.0795], ["Ge", "4i", 0.1589, 0, 0.7084], ["N", "2a", 0, 0, 0]], "relaxed_in": "r²SCAN", "starting_structure": "a calculated one from the Alexandria database"}, "ground_state": {"method": "r²SCAN", "program": "our DFT code", "energy_above_hull_meV_per_atom": 18, "magnetic_order": "antiferromagnetic"}, "notes_on_the_results": {"notes": ["Within 1.5 eV of the Fermi level the density of states, per eV and atom and averaged over about 0.1 eV, is highest (0.88) at +0.60 eV. It stays above half of that from +0.28 to +1.33 eV. Within 1.5 eV of the Fermi level it is lowest (0.36) at the upper end of that range.", "The remaining notes are on the crystal's structure and ground state.", "In its magnetic order, a distortion shifts atoms by up to 0.02 Å, which is averaged out in the structure that is given."]}, "run_times": {"this_property": ["Our DFT code, r²SCAN single point with density of states, 2 runs (14 atoms, 245 k-points, 1,440-point k-mesh for the density of states, spin-polarised): 2.8 to 3.4 min each on 16 vCPUs (AMD EPYC).", "Of these, the runs added for the analysis of the shells (methods run: r²SCAN) used 54 vCPU-minutes.", "Of these, the runs added for the analysis of the Fermi level (methods run: r²SCAN) used 44 vCPU-minutes.", "A calculation may also rest on runs that weren't added for it."]}}